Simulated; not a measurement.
{"material": "amorphous Ta₀.₈Dy₀.₂O₁.₉₇N₀.₂₂ on 4H-SiC", "family": "amorphous insulators on GaN and silicon carbide", "design": {"channel": "4H-SiC", "host": "Ta", "guest": "Dy", "share": 0.2, "nitrogen": 0.1}, "what": "one periodic stack of amorphous Ta₀.₈Dy₀.₂O₁.₉₇N₀.₂₂ and 4H-SiC(0001), with two interfaces", "formula": "Dy6Ta24C120H24N8O69Si120", "method": "Quenched from the melt with the learned potential PET-MAD, and partly relaxed in r²SCAN (our DFT code) with the channel's inner planes held. The barriers use this stack's line-up, HSE06 edges for the channel, and dielectric-dependent PBE0 edges for the vibrating glass. The channel is two mirrored halves, whose backs are capped with hydrogen and face each other across a gap.", "check_against_measurements": {"summary": "Barriers for holes were compared with 18 photoemission values from three groups, mostly of simple oxides on GaN. A change of insulator within one group's values was 0.63 eV off, against 1.03 eV for predicting no change, but among the metal oxides alone it was hardly better than predicting no change. Barriers for electrons failed the same check (1.6 eV off, no better than no change), and oxynitrides, the interface's own dipole and the other properties are unchecked.", "properties": {"barrier for holes": {"bar": "missed, with an error in a change of 0.63 eV, where 0.5 was allowed and predicting no change gives 1.03", "least_change_taken_as_resolved": "0.65 eV"}}, "failed": {"barrier for electrons": "an error in a change of 1.63 eV, against a bar of 0.50 and 1.60 for predicting no change"}}, "known_limit": "Against 12 measured cases on GaN and SiC, ten of this method's conduction edges were within about 0.8 eV, as often high as low. MgO's was about 3 eV too low, and that of an oxide of Al and Ti 1.5 eV too high. So a change in the barrier for electrons between insulators was no better than predicting none. Where our DFT code holds a lanthanide's 4f shell in the core, it uses pslibrary's PAW files with an added f projector. That projector was set by agreement with VASP, so a repeat in VASP isn't wholly independent.", "caveats": ["The learned potential treated Dy as Y. DFT has Dy with its 4f shell in the core, so the edges leave out any 4f levels.", "By our own rule, a cell is partly crystallised if its cations' strongest Bragg peak is over half a perfect crystal's. Glassy ones have 0.15 to 0.4 of it, and some lie between.", "The hybrid's gaps of these glasses can miss those of real films by about 2 eV either way. Silica's is 9.9 eV against a measured 8.9 (Afanas'ev and Stesmans, 2000), and MgO's barriers on GaN are 2.3 eV for holes and 0.1 for electrons, against a measured 1.2 and 2.8 (Supardan and colleagues, 2019)."], "quench_ps": 13.8, "partly_crystallised": false, "strongest_bragg_peak_of_the_cations": 0.3, "barriers_ev": {"electrons": 0.178, "holes": 1.619}, "r2scan_gap_at_one_k_point_ev": 1.706, "largest_force_left_ev_angstrom": 0.053, "structure_from_learned_potential": {"lattice_angstrom": [[9.228, 5.328, 0.0], [-9.228, 5.328, 0.0], [0.0, 0.0, 45.819]], "sites_fractional": [["Si", 0.9945, 0.5044, 0.5998], ["Si", 0.1643, 0.836, 0.5975], ["Si", 0.9984, 0.9988, 0.5956], ["Si", 0.166, 0.333, 0.5988], ["Si", 0.3258, 0.6657, 0.5995], ["Si", 0.3327, 0.1663, 0.5955], ["Si", 0.498, 0.5012, 0.5965], ["Si", 0.6606, 0.8339, 0.5982], ["Si", 0.4935, 0.9963, 0.5984], ["Si", 0.6658, 0.3362, 0.5983], ["Si", 0.8286, 0.666, 0.5966], ["Si", 0.8393, 0.1628, 0.6017], ["C", 0.1625, 0.6671, 0.5849], ["C", 0.3312, 0.9994, 0.5831], ["C", 0.1657, 0.1688, 0.5836], ["C", 0.3298, 0.5007, 0.5849], ["C", 0.4928, 0.8308, 0.5841], ["C", 0.4998, 0.335, 0.5839], ["C", 0.6632, 0.6679, 0.584], ["C", 0.8306, 0.9987, 0.5842], ["C", 0.6678, 0.1656, 0.5877], ["C", 0.8302, 0.4997, 0.5836], ["C", 0.9972, 0.8316, 0.5837], ["C", 0.9987, 0.335, 0.5868], ["Si", 0.1662, 0.6667, 0.5436], ["Si", 0.333, 0.9993, 0.5426], ["Si", 0.1665, 0.1676, 0.5427], ["Si", 0.3324, 0.5004, 0.5433], ["Si", 0.4982, 0.8325, 0.5433], ["Si", 0.5005, 0.3339, 0.5428], ["Si", 0.666, 0.6671, 0.5429], ["Si", 0.8323, 0.0001, 0.5433], ["Si", 0.6676, 0.1663, 0.5445], ["Si", 0.8332, 0.4997, 0.543], ["Si", 0.9996, 0.8327, 0.5427], ["Si", 0.9995, 0.3335, 0.5443], ["C", 0.1667, 0.5, 0.5295], ["C", 0.3333, 0.8333, 0.5295], ["C", 0.1667, 1.0, 0.5295], ["C", 0.3333, 0.3333, 0.5295], ["C", 0.5, 0.6667, 0.5295], ["C", 0.5, 0.1667, 0.5295], ["C", 0.6667, 0.5, 0.5295], ["C", 0.8333, 0.8333, 0.5295], ["C", 0.6667, 1.0, 0.5295], ["C", 0.8333, 0.3333, 0.5295], ["C", 0.0, 0.6667, 0.5295], ["C", 0.0, 0.1667, 0.5295], ["Si", 0.1667, 0.5, 0.4882], ["Si", 0.3333, 0.8333, 0.4882], ["Si", 0.1667, 1.0, 0.4882], ["Si", 0.3333, 0.3333, 0.4882], ["Si", 0.5, 0.6667, 0.4882], ["Si", 0.5, 0.1667, 0.4882], ["Si", 0.6667, 0.5, 0.4882], ["Si", 0.8333, 0.8333, 0.4882], ["Si", 0.6667, 1.0, 0.4882], ["Si", 0.8333, 0.3333, 0.4882], ["Si", 0.0, 0.6667, 0.4882], ["Si", 0.0, 0.1667, 0.4882], ["C", 0.1667, 0.6667, 0.4744], ["C", 0.3333, 0.0, 0.4744], ["C", 0.1667, 0.1667, 0.4744], ["C", 0.3333, 0.5, 0.4744], ["C", 0.5, 0.8333, 0.4744], ["C", 0.5, 0.3333, 0.4744], ["C", 0.6667, 0.6667, 0.4744], ["C", 0.8333, 0.0, 0.4744], ["C", 0.6667, 0.1667, 0.4744], ["C", 0.8333, 0.5, 0.4744], ["C", 0.0, 0.8333, 0.4744], ["C", 0.0, 0.3333, 0.4744], ["Si", 0.1667, 0.6667, 0.4332], ["Si", 0.3333, 0.0, 0.4332], ["Si", 0.1667, 0.1667, 0.4332], ["Si", 0.3333, 0.5, 0.4332], ["Si", 0.5, 0.8333, 0.4332], ["Si", 0.5, 0.3333, 0.4332], ["Si", 0.6667, 0.6667, 0.4332], ["Si", 0.8333, 0.0, 0.4332], ["Si", 0.6667, 0.1667, 0.4332], ["Si", 0.8333, 0.5, 0.4332], ["Si", 0.0, 0.8333, 0.4332], ["Si", 0.0, 0.3333, 0.4332], ["C", 1.0, 0.5, 0.4196], ["C", 0.1667, 0.8333, 0.4196], ["C", 0.0, 0.0, 0.4196], ["C", 0.1667, 0.3333, 0.4196], ["C", 0.3333, 0.6667, 0.4196], ["C", 0.3333, 0.1667, 0.4196], ["C", 0.5, 0.5, 0.4196], ["C", 0.6667, 0.8333, 0.4196], ["C", 0.5, 1.0, 0.4196], ["C", 0.6667, 0.3333, 0.4196], ["C", 0.8333, 0.6667, 0.4196], ["C", 0.8333, 0.1667, 0.4196], ["Si", 1.0, 0.5, 0.3783], ["Si", 0.1667, 0.8333, 0.3783], ["Si", 0.0, 0.0, 0.3783], ["Si", 0.1667, 0.3333, 0.3783], ["Si", 0.3333, 0.6667, 0.3783], ["Si", 0.3333, 0.1667, 0.3783], ["Si", 0.5, 0.5, 0.3783], ["Si", 0.6667, 0.8333, 0.3783], ["Si", 0.5, 1.0, 0.3783], ["Si", 0.6667, 0.3333, 0.3783], ["Si", 0.8333, 0.6667, 0.3783], ["Si", 0.8333, 0.1667, 0.3783], ["C", 0.1667, 0.6667, 0.3645], ["C", 0.3333, 0.0, 0.3645], ["C", 0.1667, 0.1667, 0.3645], ["C", 0.3333, 0.5, 0.3645], ["C", 0.5, 0.8333, 0.3645], ["C", 0.5, 0.3333, 0.3645], ["C", 0.6667, 0.6667, 0.3645], ["C", 0.8333, 0.0, 0.3645], ["C", 0.6667, 0.1667, 0.3645], ["C", 0.8333, 0.5, 0.3645], ["C", 0.0, 0.8333, 0.3645], ["C", 0.0, 0.3333, 0.3645], ["H", 0.1667, 0.6667, 0.3412], ["H", 0.3333, 0.0, 0.3412], ["H", 0.1667, 0.1667, 0.3412], ["H", 0.3333, 0.5, 0.3412], ["H", 0.5, 0.8333, 0.3412], ["H", 0.5, 0.3333, 0.3412], ["H", 0.6667, 0.6667, 0.3412], ["H", 0.8333, 0.0, 0.3412], ["H", 0.6667, 0.1667, 0.3412], ["H", 0.8333, 0.5, 0.3412], ["H", 0.0, 0.8333, 0.3412], ["H", 0.0, 0.3333, 0.3412], ["Si", 0.0025, 0.5016, 0.9997], ["Si", 0.1743, 0.8368, 0.9974], ["Si", 0.0018, 0.003, 0.9981], ["Si", 0.1698, 0.336, 0.9999], ["Si", 0.3375, 0.6697, 0.0011], ["Si", 0.3362, 0.1675, 0.0011], ["Si", 0.5012, 0.502, 0.0009], ["Si", 0.6682, 0.8358, 0.9999], ["Si", 0.5045, 0.0025, 1.0], ["Si", 0.669, 0.3375, 0.0002], ["Si", 0.8364, 0.6676, 0.9974], ["Si", 0.8338, 0.1686, 0.9993], ["C", 0.1696, 0.67, 0.0128], ["C", 0.3363, 0.0005, 0.0132], ["C", 0.1684, 0.167, 0.0134], ["C", 0.3354, 0.5022, 0.0144], ["C", 0.5036, 0.8366, 0.0144], ["C", 0.5018, 0.3354, 0.0142], ["C", 0.6706, 0.6695, 0.0129], ["C", 0.835, 0.002, 0.0131], ["C", 0.6689, 0.1704, 0.0134], ["C", 0.8353, 0.5029, 0.0134], ["C", 0.0043, 0.8353, 0.0112], ["C", 0.0008, 0.3338, 0.0134], ["Si", 0.1669, 0.6676, 0.0545], ["Si", 0.3333, 0.9994, 0.0547], ["Si", 0.1665, 0.1664, 0.0547], ["Si", 0.3335, 0.5002, 0.0552], ["Si", 0.5008, 0.834, 0.0552], ["Si", 0.5004, 0.3338, 0.0552], ["Si", 0.6678, 0.6674, 0.0546], ["Si", 0.8337, 0.0004, 0.0546], ["Si", 0.6673, 0.1675, 0.0548], ["Si", 0.8335, 0.5007, 0.0546], ["Si", 0.001, 0.8335, 0.0537], ["Si", 0.9997, 0.3331, 0.0547], ["C", 0.1667, 0.5, 0.0686], ["C", 0.3333, 0.8333, 0.0686], ["C", 0.1667, 1.0, 0.0686], ["C", 0.3333, 0.3333, 0.0686], ["C", 0.5, 0.6667, 0.0686], ["C", 0.5, 0.1667, 0.0686], ["C", 0.6667, 0.5, 0.0686], ["C", 0.8333, 0.8333, 0.0686], ["C", 0.6667, 1.0, 0.0686], ["C", 0.8333, 0.3333, 0.0686], ["C", 0.0, 0.6667, 0.0686], ["C", 0.0, 0.1667, 0.0686], ["Si", 0.1667, 0.5, 0.1099], ["Si", 0.3333, 0.8333, 0.1099], ["Si", 0.1667, 1.0, 0.1099], ["Si", 0.3333, 0.3333, 0.1099], ["Si", 0.5, 0.6667, 0.1099], ["Si", 0.5, 0.1667, 0.1099], ["Si", 0.6667, 0.5, 0.1099], ["Si", 0.8333, 0.8333, 0.1099], ["Si", 0.6667, 1.0, 0.1099], ["Si", 0.8333, 0.3333, 0.1099], ["Si", 0.0, 0.6667, 0.1099], ["Si", 0.0, 0.1667, 0.1099], ["C", 0.1667, 0.6667, 0.1237], ["C", 0.3333, 0.0, 0.1237], ["C", 0.1667, 0.1667, 0.1237], ["C", 0.3333, 0.5, 0.1237], ["C", 0.5, 0.8333, 0.1237], ["C", 0.5, 0.3333, 0.1237], ["C", 0.6667, 0.6667, 0.1237], ["C", 0.8333, 0.0, 0.1237], ["C", 0.6667, 0.1667, 0.1237], ["C", 0.8333, 0.5, 0.1237], ["C", 0.0, 0.8333, 0.1237], ["C", 0.0, 0.3333, 0.1237], ["Si", 0.1667, 0.6667, 0.1649], ["Si", 0.3333, 0.0, 0.1649], ["Si", 0.1667, 0.1667, 0.1649], ["Si", 0.3333, 0.5, 0.1649], ["Si", 0.5, 0.8333, 0.1649], ["Si", 0.5, 0.3333, 0.1649], ["Si", 0.6667, 0.6667, 0.1649], ["Si", 0.8333, 0.0, 0.1649], ["Si", 0.6667, 0.1667, 0.1649], ["Si", 0.8333, 0.5, 0.1649], ["Si", 0.0, 0.8333, 0.1649], ["Si", 0.0, 0.3333, 0.1649], ["C", 1.0, 0.5, 0.1785], ["C", 0.1667, 0.8333, 0.1785], ["C", 0.0, 0.0, 0.1785], ["C", 0.1667, 0.3333, 0.1785], ["C", 0.3333, 0.6667, 0.1785], ["C", 0.3333, 0.1667, 0.1785], ["C", 0.5, 0.5, 0.1785], ["C", 0.6667, 0.8333, 0.1785], ["C", 0.5, 1.0, 0.1785], ["C", 0.6667, 0.3333, 0.1785], ["C", 0.8333, 0.6667, 0.1785], ["C", 0.8333, 0.1667, 0.1785], ["Si", 1.0, 0.5, 0.2198], ["Si", 0.1667, 0.8333, 0.2198], ["Si", 0.0, 0.0, 0.2198], ["Si", 0.1667, 0.3333, 0.2198], ["Si", 0.3333, 0.6667, 0.2198], ["Si", 0.3333, 0.1667, 0.2198], ["Si", 0.5, 0.5, 0.2198], ["Si", 0.6667, 0.8333, 0.2198], ["Si", 0.5, 1.0, 0.2198], ["Si", 0.6667, 0.3333, 0.2198], ["Si", 0.8333, 0.6667, 0.2198], ["Si", 0.8333, 0.1667, 0.2198], ["C", 0.1667, 0.6667, 0.2336], ["C", 0.3333, 0.0, 0.2336], ["C", 0.1667, 0.1667, 0.2336], ["C", 0.3333, 0.5, 0.2336], ["C", 0.5, 0.8333, 0.2336], ["C", 0.5, 0.3333, 0.2336], ["C", 0.6667, 0.6667, 0.2336], ["C", 0.8333, 0.0, 0.2336], ["C", 0.6667, 0.1667, 0.2336], ["C", 0.8333, 0.5, 0.2336], ["C", 0.0, 0.8333, 0.2336], ["C", 0.0, 0.3333, 0.2336], ["H", 0.1667, 0.6667, 0.2569], ["H", 0.3333, 0.0, 0.2569], ["H", 0.1667, 0.1667, 0.2569], ["H", 0.3333, 0.5, 0.2569], ["H", 0.5, 0.8333, 0.2569], ["H", 0.5, 0.3333, 0.2569], ["H", 0.6667, 0.6667, 0.2569], ["H", 0.8333, 0.0, 0.2569], ["H", 0.6667, 0.1667, 0.2569], ["H", 0.8333, 0.5, 0.2569], ["H", 0.0, 0.8333, 0.2569], ["H", 0.0, 0.3333, 0.2569], ["O", 0.6422, 0.6725, 0.9148], ["O", 0.2018, 0.851, 0.9607], ["O", 0.6623, 0.3456, 0.9638], ["O", 0.2402, 0.7169, 0.8981], ["Ta", 0.3468, 0.4921, 0.6581], ["Dy", 0.8128, 0.8621, 0.7723], ["O", 0.7976, 0.1831, 0.7268], ["Ta", 0.8496, 0.7672, 0.7037], ["Ta", 0.5543, 0.5032, 0.8159], ["O", 0.4265, 0.264, 0.8609], ["O", 0.9136, 0.8222, 0.8081], ["Ta", 0.2995, 0.03, 0.6625], ["O", 0.0147, 0.752, 0.9127], ["O", 0.9439, 0.8097, 0.7376], ["O", 0.7259, 0.2232, 0.7842], ["O", 0.8754, 0.153, 0.6368], ["O", 0.8479, 0.8395, 0.8721], ["O", 0.2798, 0.6219, 0.8034], ["O", 0.5541, 0.1885, 0.7368], ["O", 0.339, 0.1578, 0.6307], ["Ta", 0.9099, 0.2021, 0.779], ["N", 0.499, 0.5002, 0.9627], ["O", 0.9571, 0.0864, 0.7587], ["Ta", 0.2082, 0.4379, 0.8319], ["O", 0.3407, 0.2988, 0.9143], ["O", 0.6829, 0.7459, 0.7271], ["O", 0.537, 0.8881, 0.7741], ["N", 0.3375, 0.0251, 0.8956], ["O", 0.9988, 0.5029, 0.9647], ["O", 0.9948, 0.0073, 0.9626], ["O", 0.4686, 0.6653, 0.6828], ["Dy", 0.873, 0.8438, 0.9262], ["O", 0.2964, 0.8564, 0.6794], ["O", 0.6156, 0.1648, 0.8471], ["Dy", 0.0217, 0.2009, 0.9337], ["N", 0.989, 0.5313, 0.6369], ["O", 0.6447, 0.1319, 0.9072], ["O", 0.5644, 0.4404, 0.7437], ["O", 0.822, 0.158, 0.9629], ["O", 0.6721, 0.3621, 0.6338], ["Ta", 0.6393, 0.1671, 0.7023], ["O", 0.0432, 0.3748, 0.7516], ["Ta", 0.44, 0.6916, 0.7772], ["O", 0.6599, 0.4264, 0.7979], ["N", 0.635, 0.8383, 0.6346], ["O", 0.5211, 0.8326, 0.9151], ["O", 0.6124, 0.3526, 0.9092], ["O", 0.1344, 0.0725, 0.8445], ["O", 0.6591, 0.8331, 0.9634], ["O", 0.6255, 0.578, 0.851], ["O", 0.1704, 0.8484, 0.6335], ["O", 0.5557, 0.8859, 0.8413], ["Ta", 0.9959, 0.1065, 0.6639], ["O", 0.8138, 0.0116, 0.9163], ["O", 0.0106, 0.0064, 0.6306], ["Ta", 0.5267, 0.5481, 0.7169], ["O", 0.3977, 0.9642, 0.8114], ["O", 0.4675, 0.9775, 0.634], ["Ta", 0.6788, 0.3514, 0.7609], ["O", 0.3488, 0.3987, 0.8137], ["Ta", 0.1324, 0.6709, 0.6635], ["Ta", 0.6546, 0.011, 0.9347], ["O", 0.4851, 0.4984, 0.633], ["Dy", 0.2927, 0.7746, 0.8424], ["O", 0.7822, 0.0338, 0.802], ["Dy", 0.6053, 0.7512, 0.8724], ["Ta", 0.5916, 0.0334, 0.8151], ["O", 0.4751, 0.1559, 0.6811], ["O", 0.1041, 0.5274, 0.8516], ["Ta", 0.5023, 0.8381, 0.6593], ["O", 0.7934, 0.346, 0.6853], ["N", 0.6924, 0.5672, 0.6891], ["Ta", 0.2296, 0.1877, 0.8789], ["O", 0.8376, 0.664, 0.9614], ["O", 0.3568, 0.6768, 0.9658], ["O", 0.0472, 0.3036, 0.8086], ["O", 0.9731, 0.6976, 0.6806], ["O", 0.8441, 0.4505, 0.7399], ["N", 0.5915, 0.6657, 0.7924], ["O", 0.3552, 0.1726, 0.9651], ["Ta", 0.4856, 0.6553, 0.9392], ["O", 0.3671, 0.4024, 0.6916], ["Ta", 0.1728, 0.5069, 0.8904], ["Ta", 0.5244, 0.1831, 0.8819], ["O", 0.0851, 0.0636, 0.9052], ["Ta", 0.9916, 0.8745, 0.8446], ["Ta", 0.7947, 0.5142, 0.6604], ["O", 0.3289, 0.535, 0.9151], ["Ta", 0.9688, 0.3677, 0.7156], ["O", 0.4006, 0.5917, 0.7413], ["O", 0.1813, 0.3332, 0.6358], ["O", 0.5194, 0.0048, 0.9644], ["O", 0.871, 0.9378, 0.6843], ["O", 0.3634, 0.609, 0.8571], ["O", 0.8129, 0.6545, 0.6319], ["Dy", 0.855, 0.4929, 0.9338], ["O", 0.0003, 0.4035, 0.9106], ["O", 0.6074, 0.9906, 0.6876], ["N", 0.3083, 0.6547, 0.6388], ["O", 0.162, 0.0741, 0.6771], ["Ta", 0.4801, 0.3343, 0.9421], ["N", 0.174, 0.3333, 0.87], ["O", 0.0269, 0.2594, 0.6906], ["Ta", 0.212, 0.8518, 0.9189], ["O", 0.1701, 0.3346, 0.9651], ["O", 0.1118, 0.5429, 0.6943], ["O", 0.0981, 0.7861, 0.8504]]}, "structure_after_r2scan": {"lattice_angstrom": [[9.228, 5.328, 0.0], [-9.228, 5.328, 0.0], [0.0, 0.0, 45.819]], "sites_fractional": [["Si", 0.9953, 0.5018, 0.5999], ["Si", 0.1644, 0.834, 0.5978], ["Si", 0.9985, 0.996, 0.596], ["Si", 0.1659, 0.3299, 0.5986], ["Si", 0.3261, 0.6637, 0.5996], ["Si", 0.3334, 0.1643, 0.5959], ["Si", 0.4989, 0.4994, 0.5963], ["Si", 0.6616, 0.8322, 0.5987], ["Si", 0.4942, 0.9948, 0.5989], ["Si", 0.6658, 0.3328, 0.5983], ["Si", 0.8286, 0.6633, 0.597], ["Si", 0.8399, 0.1605, 0.6021], ["C", 0.1631, 0.6657, 0.5851], ["C", 0.3317, 0.9977, 0.5835], ["C", 0.166, 0.1659, 0.5839], ["C", 0.3302, 0.4985, 0.5849], ["C", 0.4939, 0.8296, 0.5846], ["C", 0.4999, 0.3328, 0.584], ["C", 0.6641, 0.6667, 0.5842], ["C", 0.8311, 0.9968, 0.5845], ["C", 0.6682, 0.1633, 0.5879], ["C", 0.8305, 0.4975, 0.5838], ["C", 0.9972, 0.8293, 0.584], ["C", 0.999, 0.333, 0.587], ["Si", 0.1662, 0.6665, 0.5436], ["Si", 0.333, 0.9989, 0.5428], ["Si", 0.1666, 0.167, 0.5428], ["Si", 0.3324, 0.5001, 0.5433], ["Si", 0.4983, 0.8323, 0.5435], ["Si", 0.5005, 0.3335, 0.5428], ["Si", 0.6663, 0.6671, 0.543], ["Si", 0.8323, 0.9996, 0.5434], ["Si", 0.6677, 0.1658, 0.5444], ["Si", 0.8332, 0.4994, 0.5431], ["Si", 0.9994, 0.8321, 0.5429], ["Si", 0.9994, 0.3331, 0.5443], ["C", 0.1667, 0.5, 0.5295], ["C", 0.3333, 0.8333, 0.5295], ["C", 0.1667, 1.0, 0.5295], ["C", 0.3333, 0.3333, 0.5295], ["C", 0.5, 0.6667, 0.5295], ["C", 0.5, 0.1667, 0.5295], ["C", 0.6667, 0.5, 0.5295], ["C", 0.8333, 0.8333, 0.5295], ["C", 0.6667, 1.0, 0.5295], ["C", 0.8333, 0.3333, 0.5295], ["C", 0.0, 0.6667, 0.5295], ["C", 0.0, 0.1667, 0.5295], ["Si", 0.1667, 0.5, 0.4882], ["Si", 0.3333, 0.8333, 0.4882], ["Si", 0.1667, 1.0, 0.4882], ["Si", 0.3333, 0.3333, 0.4882], ["Si", 0.5, 0.6667, 0.4882], ["Si", 0.5, 0.1667, 0.4882], ["Si", 0.6667, 0.5, 0.4882], ["Si", 0.8333, 0.8333, 0.4882], ["Si", 0.6667, 1.0, 0.4882], ["Si", 0.8333, 0.3333, 0.4882], ["Si", 0.0, 0.6667, 0.4882], ["Si", 0.0, 0.1667, 0.4882], ["C", 0.1667, 0.6667, 0.4744], ["C", 0.3333, 0.0, 0.4744], ["C", 0.1667, 0.1667, 0.4744], ["C", 0.3333, 0.5, 0.4744], ["C", 0.5, 0.8333, 0.4744], ["C", 0.5, 0.3333, 0.4744], ["C", 0.6667, 0.6667, 0.4744], ["C", 0.8333, 0.0, 0.4744], ["C", 0.6667, 0.1667, 0.4744], ["C", 0.8333, 0.5, 0.4744], ["C", 0.0, 0.8333, 0.4744], ["C", 0.0, 0.3333, 0.4744], ["Si", 0.1667, 0.6667, 0.4332], ["Si", 0.3333, 0.0, 0.4332], ["Si", 0.1667, 0.1667, 0.4332], ["Si", 0.3333, 0.5, 0.4332], ["Si", 0.5, 0.8333, 0.4332], ["Si", 0.5, 0.3333, 0.4332], ["Si", 0.6667, 0.6667, 0.4332], ["Si", 0.8333, 0.0, 0.4332], ["Si", 0.6667, 0.1667, 0.4332], ["Si", 0.8333, 0.5, 0.4332], ["Si", 0.0, 0.8333, 0.4332], ["Si", 0.0, 0.3333, 0.4332], ["C", 1.0, 0.5, 0.4196], ["C", 0.1667, 0.8333, 0.4196], ["C", 0.0, 0.0, 0.4196], ["C", 0.1667, 0.3333, 0.4196], ["C", 0.3333, 0.6667, 0.4196], ["C", 0.3333, 0.1667, 0.4196], ["C", 0.5, 0.5, 0.4196], ["C", 0.6667, 0.8333, 0.4196], ["C", 0.5, 1.0, 0.4196], ["C", 0.6667, 0.3333, 0.4196], ["C", 0.8333, 0.6667, 0.4196], ["C", 0.8333, 0.1667, 0.4196], ["Si", 1.0, 0.5, 0.3783], ["Si", 0.1667, 0.8333, 0.3783], ["Si", 0.0, 0.0, 0.3783], ["Si", 0.1667, 0.3333, 0.3783], ["Si", 0.3333, 0.6667, 0.3783], ["Si", 0.3333, 0.1667, 0.3783], ["Si", 0.5, 0.5, 0.3783], ["Si", 0.6667, 0.8333, 0.3783], ["Si", 0.5, 1.0, 0.3783], ["Si", 0.6667, 0.3333, 0.3783], ["Si", 0.8333, 0.6667, 0.3783], ["Si", 0.8333, 0.1667, 0.3783], ["C", 0.1667, 0.6667, 0.3645], ["C", 0.3333, 0.0, 0.3645], ["C", 0.1667, 0.1667, 0.3645], ["C", 0.3333, 0.5, 0.3645], ["C", 0.5, 0.8333, 0.3645], ["C", 0.5, 0.3333, 0.3645], ["C", 0.6667, 0.6667, 0.3645], ["C", 0.8333, 0.0, 0.3645], ["C", 0.6667, 0.1667, 0.3645], ["C", 0.8333, 0.5, 0.3645], ["C", 0.0, 0.8333, 0.3645], ["C", 0.0, 0.3333, 0.3645], ["H", 0.1667, 0.6667, 0.3412], ["H", 0.3333, 0.0, 0.3412], ["H", 0.1667, 0.1667, 0.3412], ["H", 0.3333, 0.5, 0.3412], ["H", 0.5, 0.8333, 0.3412], ["H", 0.5, 0.3333, 0.3412], ["H", 0.6667, 0.6667, 0.3412], ["H", 0.8333, 0.0, 0.3412], ["H", 0.6667, 0.1667, 0.3412], ["H", 0.8333, 0.5, 0.3412], ["H", 0.0, 0.8333, 0.3412], ["H", 0.0, 0.3333, 0.3412], ["Si", 0.0012, 0.5003, 1.0], ["Si", 0.1734, 0.836, 0.9976], ["Si", 0.0011, 0.0028, 0.9983], ["Si", 0.1686, 0.3348, 0.0001], ["Si", 0.3363, 0.6683, 0.0015], ["Si", 0.3357, 0.1675, 0.0011], ["Si", 0.4998, 0.5011, 0.0012], ["Si", 0.6674, 0.8352, 0.0003], ["Si", 0.5037, 0.0017, 0.0003], ["Si", 0.6686, 0.3373, 0.0002], ["Si", 0.8365, 0.6677, 0.9977], ["Si", 0.8331, 0.1678, 0.9995], ["C", 0.1687, 0.669, 0.0129], ["C", 0.3358, 0.0004, 0.0131], ["C", 0.1681, 0.1665, 0.0134], ["C", 0.3342, 0.501, 0.0146], ["C", 0.5025, 0.8358, 0.0145], ["C", 0.5015, 0.3349, 0.0143], ["C", 0.6699, 0.6687, 0.0129], ["C", 0.8343, 0.0015, 0.0132], ["C", 0.6684, 0.1701, 0.0134], ["C", 0.8348, 0.5025, 0.0135], ["C", 0.0041, 0.8354, 0.0112], ["C", 0.0001, 0.3331, 0.0135], ["Si", 0.1667, 0.6674, 0.0545], ["Si", 0.3332, 0.9994, 0.0547], ["Si", 0.1665, 0.1662, 0.0546], ["Si", 0.3333, 0.4999, 0.0552], ["Si", 0.5006, 0.8339, 0.0552], ["Si", 0.5003, 0.3337, 0.0552], ["Si", 0.6676, 0.6671, 0.0545], ["Si", 0.8336, 0.0003, 0.0546], ["Si", 0.6672, 0.1675, 0.0548], ["Si", 0.8333, 0.5005, 0.0546], ["Si", 0.001, 0.8335, 0.0537], ["Si", 0.9995, 0.3329, 0.0547], ["C", 0.1667, 0.5, 0.0686], ["C", 0.3333, 0.8333, 0.0686], ["C", 0.1667, 1.0, 0.0686], ["C", 0.3333, 0.3333, 0.0686], ["C", 0.5, 0.6667, 0.0686], ["C", 0.5, 0.1667, 0.0686], ["C", 0.6667, 0.5, 0.0686], ["C", 0.8333, 0.8333, 0.0686], ["C", 0.6667, 1.0, 0.0686], ["C", 0.8333, 0.3333, 0.0686], ["C", 0.0, 0.6667, 0.0686], ["C", 0.0, 0.1667, 0.0686], ["Si", 0.1667, 0.5, 0.1099], ["Si", 0.3333, 0.8333, 0.1099], ["Si", 0.1667, 1.0, 0.1099], ["Si", 0.3333, 0.3333, 0.1099], ["Si", 0.5, 0.6667, 0.1099], ["Si", 0.5, 0.1667, 0.1099], ["Si", 0.6667, 0.5, 0.1099], ["Si", 0.8333, 0.8333, 0.1099], ["Si", 0.6667, 1.0, 0.1099], ["Si", 0.8333, 0.3333, 0.1099], ["Si", 0.0, 0.6667, 0.1099], ["Si", 0.0, 0.1667, 0.1099], ["C", 0.1667, 0.6667, 0.1237], ["C", 0.3333, 0.0, 0.1237], ["C", 0.1667, 0.1667, 0.1237], ["C", 0.3333, 0.5, 0.1237], ["C", 0.5, 0.8333, 0.1237], ["C", 0.5, 0.3333, 0.1237], ["C", 0.6667, 0.6667, 0.1237], ["C", 0.8333, 0.0, 0.1237], ["C", 0.6667, 0.1667, 0.1237], ["C", 0.8333, 0.5, 0.1237], ["C", 0.0, 0.8333, 0.1237], ["C", 0.0, 0.3333, 0.1237], ["Si", 0.1667, 0.6667, 0.1649], ["Si", 0.3333, 0.0, 0.1649], ["Si", 0.1667, 0.1667, 0.1649], ["Si", 0.3333, 0.5, 0.1649], ["Si", 0.5, 0.8333, 0.1649], ["Si", 0.5, 0.3333, 0.1649], ["Si", 0.6667, 0.6667, 0.1649], ["Si", 0.8333, 0.0, 0.1649], ["Si", 0.6667, 0.1667, 0.1649], ["Si", 0.8333, 0.5, 0.1649], ["Si", 0.0, 0.8333, 0.1649], ["Si", 0.0, 0.3333, 0.1649], ["C", 1.0, 0.5, 0.1785], ["C", 0.1667, 0.8333, 0.1785], ["C", 0.0, 0.0, 0.1785], ["C", 0.1667, 0.3333, 0.1785], ["C", 0.3333, 0.6667, 0.1785], ["C", 0.3333, 0.1667, 0.1785], ["C", 0.5, 0.5, 0.1785], ["C", 0.6667, 0.8333, 0.1785], ["C", 0.5, 1.0, 0.1785], ["C", 0.6667, 0.3333, 0.1785], ["C", 0.8333, 0.6667, 0.1785], ["C", 0.8333, 0.1667, 0.1785], ["Si", 1.0, 0.5, 0.2198], ["Si", 0.1667, 0.8333, 0.2198], ["Si", 0.0, 0.0, 0.2198], ["Si", 0.1667, 0.3333, 0.2198], ["Si", 0.3333, 0.6667, 0.2198], ["Si", 0.3333, 0.1667, 0.2198], ["Si", 0.5, 0.5, 0.2198], ["Si", 0.6667, 0.8333, 0.2198], ["Si", 0.5, 1.0, 0.2198], ["Si", 0.6667, 0.3333, 0.2198], ["Si", 0.8333, 0.6667, 0.2198], ["Si", 0.8333, 0.1667, 0.2198], ["C", 0.1667, 0.6667, 0.2336], ["C", 0.3333, 0.0, 0.2336], ["C", 0.1667, 0.1667, 0.2336], ["C", 0.3333, 0.5, 0.2336], ["C", 0.5, 0.8333, 0.2336], ["C", 0.5, 0.3333, 0.2336], ["C", 0.6667, 0.6667, 0.2336], ["C", 0.8333, 0.0, 0.2336], ["C", 0.6667, 0.1667, 0.2336], ["C", 0.8333, 0.5, 0.2336], ["C", 0.0, 0.8333, 0.2336], ["C", 0.0, 0.3333, 0.2336], ["H", 0.1667, 0.6667, 0.2569], ["H", 0.3333, 0.0, 0.2569], ["H", 0.1667, 0.1667, 0.2569], ["H", 0.3333, 0.5, 0.2569], ["H", 0.5, 0.8333, 0.2569], ["H", 0.5, 0.3333, 0.2569], ["H", 0.6667, 0.6667, 0.2569], ["H", 0.8333, 0.0, 0.2569], ["H", 0.6667, 0.1667, 0.2569], ["H", 0.8333, 0.5, 0.2569], ["H", 0.0, 0.8333, 0.2569], ["H", 0.0, 0.3333, 0.2569], ["O", 0.6444, 0.6726, 0.9156], ["O", 0.2, 0.8477, 0.9609], ["O", 0.6627, 0.3482, 0.9637], ["O", 0.2403, 0.7188, 0.8981], ["Ta", 0.3471, 0.4876, 0.6569], ["Dy", 0.7767, 0.8323, 0.7732], ["O", 0.8016, 0.177, 0.73], ["Ta", 0.8442, 0.7557, 0.7041], ["Ta", 0.5269, 0.4557, 0.8217], ["O", 0.4277, 0.2682, 0.8575], ["O", 0.8993, 0.8158, 0.8085], ["Ta", 0.305, 0.0274, 0.6625], ["O", 0.0191, 0.7582, 0.9128], ["O", 0.9253, 0.7847, 0.739], ["O", 0.7202, 0.2083, 0.7854], ["O", 0.8751, 0.1483, 0.6374], ["O", 0.85, 0.8305, 0.8727], ["O", 0.2676, 0.6059, 0.8034], ["O", 0.5549, 0.1698, 0.7386], ["O", 0.3425, 0.1567, 0.6312], ["Ta", 0.8927, 0.1819, 0.7744], ["N", 0.4965, 0.4988, 0.9629], ["O", 0.9348, 0.0536, 0.7585], ["Ta", 0.1777, 0.4198, 0.8296], ["O", 0.3503, 0.299, 0.9123], ["O", 0.6702, 0.7245, 0.7253], ["O", 0.5451, 0.8252, 0.7674], ["N", 0.3395, 0.0341, 0.896], ["O", 0.9941, 0.4991, 0.965], ["O", 0.9933, 0.0083, 0.9627], ["O", 0.4638, 0.6553, 0.683], ["Dy", 0.8739, 0.8455, 0.9269], ["O", 0.2985, 0.8512, 0.6796], ["O", 0.6235, 0.1743, 0.8488], ["Dy", 0.019, 0.2053, 0.9335], ["N", 0.9922, 0.5271, 0.6374], ["O", 0.6388, 0.1317, 0.9077], ["O", 0.5675, 0.4236, 0.7424], ["O", 0.8212, 0.1578, 0.9631], ["O", 0.671, 0.3522, 0.6341], ["Ta", 0.6395, 0.1565, 0.7036], ["O", 0.0501, 0.3584, 0.7509], ["Ta", 0.4262, 0.6408, 0.7773], ["O", 0.6297, 0.3851, 0.8001], ["N", 0.6368, 0.8352, 0.6354], ["O", 0.5191, 0.8319, 0.916], ["O", 0.6187, 0.3598, 0.9088], ["O", 0.1297, 0.0642, 0.845], ["O", 0.6585, 0.8325, 0.9638], ["O", 0.6224, 0.5596, 0.8533], ["O", 0.1708, 0.8451, 0.6341], ["O", 0.5622, 0.8916, 0.8464], ["Ta", 0.9956, 0.0987, 0.6641], ["O", 0.8129, 0.0111, 0.9167], ["O", 0.0087, 0.9984, 0.6311], ["Ta", 0.5206, 0.5259, 0.7157], ["O", 0.4208, 0.9541, 0.8082], ["O", 0.4688, 0.9749, 0.6348], ["Ta", 0.6722, 0.3376, 0.7622], ["O", 0.3224, 0.3808, 0.8149], ["Ta", 0.1311, 0.6679, 0.6643], ["Ta", 0.6538, 0.0116, 0.9348], ["O", 0.4899, 0.4981, 0.6328], ["Dy", 0.2975, 0.767, 0.8404], ["O", 0.7678, 0.0166, 0.8015], ["Dy", 0.6024, 0.7361, 0.8722], ["Ta", 0.6081, 0.0398, 0.8194], ["O", 0.4782, 0.1496, 0.6828], ["O", 0.1012, 0.526, 0.8513], ["Ta", 0.5025, 0.8319, 0.6599], ["O", 0.7951, 0.337, 0.687], ["N", 0.6924, 0.552, 0.6887], ["Ta", 0.2261, 0.187, 0.8782], ["O", 0.8399, 0.6651, 0.9617], ["O", 0.3557, 0.673, 0.9662], ["O", 0.0207, 0.2871, 0.8068], ["O", 0.9725, 0.6899, 0.6816], ["O", 0.8461, 0.4381, 0.7435], ["N", 0.5716, 0.6168, 0.7958], ["O", 0.3556, 0.1755, 0.965], ["Ta", 0.4866, 0.6577, 0.9396], ["O", 0.3656, 0.3894, 0.6891], ["Ta", 0.1808, 0.5092, 0.8894], ["Ta", 0.5248, 0.1918, 0.8826], ["O", 0.0873, 0.0703, 0.9056], ["Ta", 0.9886, 0.8655, 0.844], ["Ta", 0.794, 0.5041, 0.6599], ["O", 0.3339, 0.5347, 0.9147], ["Ta", 0.9726, 0.3639, 0.7159], ["O", 0.384, 0.5374, 0.7416], ["O", 0.1804, 0.3285, 0.6356], ["O", 0.5185, 0.003, 0.9646], ["O", 0.8745, 0.9346, 0.6857], ["O", 0.3602, 0.6068, 0.8578], ["O", 0.8138, 0.649, 0.6325], ["Dy", 0.8593, 0.4992, 0.9334], ["O", 0.01, 0.4097, 0.9109], ["O", 0.6075, 0.9797, 0.6896], ["N", 0.3107, 0.6531, 0.6389], ["O", 0.165, 0.0677, 0.6771], ["Ta", 0.4823, 0.3362, 0.9423], ["N", 0.1656, 0.328, 0.8694], ["O", 0.0245, 0.2526, 0.691], ["Ta", 0.2153, 0.8547, 0.919], ["O", 0.1686, 0.3323, 0.9652], ["O", 0.1134, 0.541, 0.6954], ["O", 0.1045, 0.7855, 0.8483]]}, "definitions": "The barrier for holes is the channel's valence edge less the insulator's, and that for electrons is the insulator's conduction edge less the channel's. By our own rule, the glass's valence edge passes over one filled level for every 20 anions, which in oxides usually puts it 0.2 to 0.7 eV under the highest, and with nitrogen can put it further. Its conduction edge passes over up to as many empty levels that are spread over fewer than ten atoms.", "run_times": ["r²SCAN and HSE06 on the channel's crystal in our DFT code (8 atoms): 8 s on 16 vCPUs (Intel Xeon).", "melt, quench and vibrations of the glass with PET-MAD, 6 runs (99 atoms): 1,376 to 2,006 s each on 4 vCPUs (AMD EPYC).", "r²SCAN relaxation of the glass in our DFT code, 6 runs (99 atoms): 185 to 943 s each on 16 vCPUs (Intel Xeon).", "levels of the glass in our DFT code, once with HSE06 and twice with dielectric-dependent PBE0, 6 runs (99 atoms): 320 to 649 s each on 16 vCPUs (Intel Xeon).", "melt and quench of the insulator on the channel with PET-MAD, 10 runs (275 atoms): 1,006 to 1,798 s each on 16 vCPUs (AMD EPYC).", "r²SCAN relaxation of the stack in our DFT code, 10 runs (371 atoms): 267 to 948 s each on 16 vCPUs (AMD EPYC, Intel Xeon)."]}